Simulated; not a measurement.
{"formula": "NiH2I2", "space_group": "C2/m", "property": "magnetic ordering temperature, exchange couplings and magnons", "method": {"name": "r²SCAN+U+rVV10 (U = 2.4 eV on Ni) fit to collinear orders' energies, with a classical Monte Carlo", "program": "The DFT code and UppASD 6.0.2", "known_error": "On oxides and fluorides with a U it was mostly too low, and came within a quarter of the measured ordering temperature for 7 of 9 in our first test but only 1 of 11 in a second, where it gave 0.1 to 2 times the measured one, and it was far too high for a ferromagnetic iodide."}, "notes": ["These values belong to the calculated collinear order, which may well not be the real one, and another order would have others.", "The couplings are from the energies of collinear orders, with the relaxed crystal held. 20 runs were made, in cells of up to 20 atoms. The k-meshes have 20 to 40 points.", "The model leaves out anisotropy, which can hold a collinear order against a small gain.", "The Curie–Weiss temperature is much rougher than an ordering temperature, and can have the wrong sign where couplings compete.", "A coupling's neighbours are the number of such pairs that an atom of its first site has, on average.", "With the same couplings, quantum spins S would have mean-field and Curie–Weiss temperatures (S + 1)/S times as large as these classical ones.", "With a U the couplings and magnons may still be too strong. Classical spins order too low, which can hide that in the temperature.", "The values leave out spin–orbit coupling.", "The remaining notes are on the crystal's structure and ground state.", "In our tests on five chlorides and bromides, the gap in r²SCAN with a U was up to 1.5 eV too narrow.", "With spin–orbit coupling a gap in r²SCAN+U+rVV10 is usually too narrow, so it needn't be nearer the real one than the gap without.", "r²SCAN+U+rVV10 can choose the wrong magnetic order, or give one to a crystal that really has none."], "caution": "Some of these results are doubtful; see the notes after them.", "values": {"neel_temperature_K": null, "mean_field_temperature_K": null, "curie_weiss_temperature_K": 51, "model_keeps_the_order": false, "magnon_bandwidth_meV": null, "mean_spins_with_what_they_induce_μB": {"Ni": 2.0}, "chief_couplings": [{"pair": "Ni–Ni", "distance_Å": 3.94, "neighbours": 4, "spins": "25% opposed", "J_meV": 4.62}, {"pair": "Ni–Ni", "distance_Å": 3.94, "neighbours": 2, "spins": "half opposed", "J_meV": 4.56}, {"pair": "Ni–Ni", "distance_Å": 6.83, "neighbours": 4, "spins": "75% opposed", "J_meV": 0.21}, {"pair": "Ni–Ni", "distance_Å": 7.88, "neighbours": 2, "spins": "opposed", "J_meV": -2.58}, {"pair": "Ni–Ni", "distance_Å": 7.88, "neighbours": 4, "spins": "half opposed", "J_meV": -2.55}]}, "structure": {"cell": {"a": 6.827, "b": 3.941, "c": 8.963, "beta": 90.55}, "sites": [["Ni", "2a", 0, 0, 0], ["H", "4i", 0.0441, 0, 0.5248], ["I", "4i", 0.3314, 0, 0.8267]], "relaxed_in": "r²SCAN+U+rVV10 (U = 2.4 eV on Ni)", "starting_structure": "a calculated one from the Alexandria database"}, "ground_state": {"method": "r²SCAN+U+rVV10", "program": "dft", "energy_above_hull_meV_per_atom": 16, "magnetic_order": "antiferromagnetic"}, "notes_on_the_results": {"notes": ["They are fitted to E = −Σ J e·e over pairs of unit vectors, so a positive J favours parallel spins. There are 7 couplings, out to 9.0 Å, which take in those of longer bonds. Of the couplings, 2 are too small to tell from none, and taken as none. The fit misses the energies by 0.18 meV per spin, where those energies span 20 meV per spin.", "All of one atom's couplings add up to: Ni +14.0 meV. In such a sum each counts as positive where it favours this order. In the model, parallel spins lie 0.45 meV per spin above this order, with the structure held.", "Cooled in UppASD, the model ends in a spiral or canted state, 2.5 meV per spin below this order. That gain is 26.3% of the cooled state's energy. In that state the Ni–Ni pairs at 3.94 Å that are opposed in this order have a mean cosine of +0.55, and the Ni–Ni pairs at 7.88 Å that are opposed in this order have a mean cosine of −0.24.", "In a classical Monte Carlo (UppASD) the cooled state orders at 17 K, against 73 K in mean field. Since that state isn't the collinear order that was calculated, neither of its temperatures is given as a value. In one direction its order has next to no stiffness, since its layers or chains are hardly coupled or since couplings cancel, and a lone layer or chain of such spins never quite orders. So the Monte Carlo's figure is only an estimate: the temperature at which the order spreads across the finite sample that was simulated, or across one of its layers. Whether and where the real crystal orders would depend on its anisotropy and on quantum fluctuations, which are left out.", "The remaining notes are on the crystal's structure and ground state.", "A non-collinear magnetic order, of which none was calculated, is likely to be lower."]}, "run_times": {"this_property": ["r²SCAN+U+rVV10 single point, 12 runs (20 atoms, spin-polarised): from 4 s to 28 s (both of those: 20 k-points) on 16 vCPUs, summing to 2.5 min.", "r²SCAN+U+rVV10 single point, 8 runs (10 atoms, spin-polarised): from 11 s to 28 s (both of those: 36 k-points) on 4 vCPUs (Intel Xeon), summing to 2.0 min.", "UppASD, classical Heisenberg Monte Carlo temperature scan with the model's ground state (4 spins and 32 couplings per cell, supercells of some thousands of spins): 88 s on 16 vCPUs (AMD EPYC).", "Together these used 72 vCPU-minutes."]}}